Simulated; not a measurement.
{"formula": "Ba2RhZn4", "space_group": "I4/mmm", "property": "relaxed structure and formation energy", "method": {"name": "r²SCAN", "program": "dft", "known_error": "On alloys and other crystals with few anions or none in our tests, it missed measured formation enthalpies by 0.05 eV per atom and volumes by 1.5% on average. Its competing phases and elements may have used any of our builds. Put on one zero, their energies agreed within 0.13 meV per atom in nine of ten, but about one magnetic run in fifty ended in another state."}, "notes": ["A learned potential took the relaxation's first steps, and DFT finished it. No distortion of lower symmetry was looked for, except any that an order of spins or orbitals brings, so the crystal may be unstable against one.", "The hull is built from a list of measured and predicted phases of these elements, in the same method. Most of those were relaxed by a learned potential and then loosely by DFT, which in a few left the potential's cell as it was.", "In our tests the cohesive energies of 22 transition metals missed by 0.4 eV per atom on average, and a compound carries its elements' errors in proportion.", "The states at the Fermi level are averaged over about 0.1 eV.", "A label such as Zn1 counts that element's sites, in the structure's order.", "The formation energy is relative to bcc Ba, fcc Rh and hcp Zn.", "Our list of phases has no other structure of this formula, so none was compared."], "structure": {"cell": {"a": 4.888, "c": 16.742}, "sites": [["Ba", "4e", 0, 0, 0.3558], ["Rh", "2a", 0, 0, 0], ["Zn", "4c", 0, 0.5, 0], ["Zn", "4e", 0, 0, 0.1416]], "relaxed_in": "r²SCAN", "before_relaxation": {"source": "a calculated one from the Alexandria database", "space_group": "I4/mmm", "cell": {"a": 4.93, "c": 16.832}, "sites": [["Ba", "4e", 0, 0, 0.3542], ["Rh", "2a", 0, 0, 0], ["Zn", "4c", 0, 0.5, 0], ["Zn", "4e", 0, 0, 0.1446]]}}, "values": {"formation_energy_eV_per_atom": -0.253, "energy_above_hull_meV_per_atom": 85, "cohesive_energy_eV_per_atom": 2.45, "band_gap_eV": 0.0, "states_at_fermi_level_per_eV_per_atom": 0.63, "unenhanced_sommerfeld_coefficient_mJ_per_K2_per_mol_of_atoms": 1.47, "density_g_per_cm3": 5.3, "volume_Å3_per_atom": 28.58, "magnetic_order": "none", "dimensions_of_bonding": 3, "is_polar": false, "nearest_neighbours_Å": {"Rh–Zn": 2.37, "Ba–Zn": 3.44}, "neighbours": {"Ba": "9 Zn (4 at 3.44, 4 at 3.46 and 1 at 3.59 Å)", "Rh": "6 Zn (2 at 2.37 and 4 at 2.44 Å) [octahedron]", "Zn1": "2 Rh at 2.44 Å (180° apart), 8 Zn (4 at 3.41 and 4 at 3.46 Å) and 4 Ba at 3.44 Å", "Zn2": "1 Rh at 2.37 Å, 4 Zn at 3.41 Å and 5 Ba (4 at 3.46 and 1 at 3.59 Å)"}, "lowest_mixture_of_other_formulas": [{"formula": "BaRhZn3", "space_group": "Imma", "share_of_atoms": 0.714, "formation_energy_eV_per_atom": -0.397, "structure_is_from": "OQMD"}, {"formula": "Ba2Zn3", "space_group": "Immm", "share_of_atoms": 0.179, "formation_energy_eV_per_atom": -0.215, "structure_is_from": "Alexandria"}, {"formula": "Ba2Zn", "space_group": "I4/mmm", "share_of_atoms": 0.107, "formation_energy_eV_per_atom": -0.149, "structure_is_from": "the Materials Project"}], "energy_above_that_mixture_meV_per_atom": 85}, "notes_on_the_results": {"notes": ["No lower state came from starting with parallel or opposed spins."]}, "run_times": {"relaxation_and_ground_state": ["The learned potential PET-MAD, first guess at the structure, which DFT may not use (7 atoms): 10 s on 4 vCPUs (AMD EPYC).", "r²SCAN single point, 11 runs: from 7 s (7 atoms, 147 k-points, light settings) to 38 s (14 atoms, 100 k-points, spin-polarised, light settings) on 4 vCPUs (Intel Xeon), summing to 3.1 min.", "r²SCAN single point, 2 runs (14 atoms, 128 k-points, spin-polarised, light settings): 9 to 17 s each on 16 vCPUs (Intel Xeon).", "r²SCAN relaxation (7 atoms, 243 k-points, 4 steps): 16 s on 4 vCPUs (Intel Xeon).", "r²SCAN single point with band energies (7 atoms, 243 k-points, bands at 127 k-points): 22 s on 4 vCPUs (Intel Xeon).", "Together these used 23 vCPU-minutes."]}}